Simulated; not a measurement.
{"formula": "Na3Y3PtO8", "space_group": "R-3m", "property": "Bader charges", "method": {"name": "r²SCAN, with Bader's analysis of the density", "program": "our DFT code", "known_error": "In our tests on over 100 crystals, our DFT code's and VASP's mean charges of an element differed by 0.01 e in the median, and by about 0.3 e at most, in perchlorates, where our DFT code's match a calculation with all the electrons."}, "notes": ["Sites are numbered by element in the order of the structure's list, and are given only where an element's atoms differ by 0.05 e or more.", "A Bader charge is not an oxidation state: in a salt it's usually smaller, and in an alloy it also counts how the atoms share the space.", "Our own script averages the atoms' charges, and gives any maximum of the density on a bond between two like atoms of a non-metal or metalloid to those atoms.", "The values leave out spin–orbit coupling.", "The remaining notes are on the crystal's structure and ground state.", "In our tests on compounds of Rh, Ir, Pd, Pt or Au with oxygen or a halogen, the gap in r²SCAN was typically 30 to 50% narrower than HSE06's, which may itself be too wide.", "With spin–orbit coupling a gap in r²SCAN is usually too narrow, so it needn't be nearer the real one than the gap without."], "structure": {"cell": {"a": 6.661, "c": 16.358}, "sites": [["Na", "9d", 0.5, 0, 0.5], ["Y", "9e", 0.5, 0, 0], ["Pt", "3a", 0, 0, 0], ["O", "6c", 0, 0, 0.2633], ["O", "18h", 0.1526, 0.8474, 0.0678]], "relaxed_in": "r²SCAN", "starting_structure": "a calculated one from the Alexandria database"}, "values": {"mean_charges_e": {"Na": 0.87, "Y": 2.18, "Pt": 1.44, "O": -1.32}, "charges_of_unlike_sites_e": {"O1": -1.49, "O2": -1.27}, "mean_basin_volumes_Å3": {"Na": 8.4, "Y": 12.6, "Pt": 13.5, "O": 16.4}}, "ground_state": {"method": "r²SCAN", "program": "our DFT code", "energy_above_hull_meV_per_atom": 71, "magnetic_order": "none"}, "run_times": {"this_property": ["Our DFT code, r²SCAN single point with Bader charges (15 atoms, 6×6×6 k-mesh): 22 s on 4 vCPUs (Intel Xeon)."]}}